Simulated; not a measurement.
{"formula": "BaCu2GeS4", "space_group": "P3_121", "property": "relaxed structure and ground state", "method": {"name": "r²SCAN+D4", "program": "dft", "in_general": "The crystal is relaxed with density functional theory in a plane-wave PAW code, using r²SCAN+D4, with spin. That is r²SCAN, a meta-GGA functional, with the D4 correction for dispersion forces. DFT starts from a learned potential's guess (PET-MAD or PET-OMat) where that lies near the starting structure, and from the starting structure too where the guess goes far. A few collinear magnetic orders are tried wherever a moment survives, and the relaxation keeps the starting symmetry unless such an order lowers it. All this is at 0 K, for perfectly ordered crystals, without zero-point energy, spin–orbit coupling or a Hubbard U. D4 adds an attraction between pairs of atoms, whose strength goes by their elements, their numbers of neighbours and their estimated charges, and a term for triples. For many elements the pairs' strength can change abruptly with the number of neighbours, which put steps of up to 40 meV per atom in the energies of their measured crystals as we scaled the cells. Such steps turned up with Be, Na, Mg, K, Ca, Cr, Mn, Fe, Co, Ni, Rb, Sr, Tc, Ru, Pd, In, Sn, Cs, Ba, Eu, Re, Os, Tl and Pb, though seldom with some of them. Smaller ones, of up to about 7 meV per atom, also turned up with some of the other elements, most often Mo and W."}, "notes": ["The dispersion term of r²SCAN+D4 can change abruptly with an atom's number of neighbours. As we scaled measured crystals' cells, this put steps of up to 10 meV per atom in the energies of some with Ba. We didn't check this crystal or its elements' references for such a step. One could make its cell and energy wrong."], "values": {"volume_Å3_per_atom": 21.35, "density_g_per_cm3": 4.52, "formation_energy_eV_per_atom": -0.968, "band_gap_eV": 1.51, "least_direct_gap_eV": 1.51, "magnetic_order": "none"}, "structure": {"cell": {"a": 6.202, "c": 15.384}, "sites": [["Ba", "3a", 0.4325, 0, "1/3"], ["Cu", "6c", 0.0685, 0.4205, 0.422], ["Ge", "3b", 0.2885, 0, "5/6"], ["S", "6c", 0.0449, 0.5306, 0.0527], ["S", "6c", 0.0952, 0.7637, 0.4978]], "relaxed_in": "r²SCAN+D4", "starting_structure": "a measured one from the Crystallography Open Database", "before_relaxation": {"space_group": "P3_1", "cell": {"a": 6.215, "c": 15.534}, "sites": [["Ba", "3a", 0, 0.4363, 0], ["Cu", "3a", 0.0746, 0.4109, 0.7561], ["Cu", "3a", 0.4083, 0.075, 0.9097], ["Ge", "3a", 0, 0.286, 0.4991], ["S", "3a", 0.0379, 0.5199, 0.3892], ["S", "3a", 0.0931, 0.7626, 0.8316], ["S", "3a", 0.3298, 0.2375, 0.5051], ["S", "3a", 0.5166, 0.037, 0.2816]]}}, "measured": ["Measured at an unlisted temperature, in space group P3_1: a = 6.215 Å and c = 15.534 Å (Zeitschrift für Naturforschung B 34, 386, 1979; COD 7221250). The relaxed volume is 1.4% smaller. The relaxed crystal is more symmetric than the measured one: its cell's shape differs by strains of up to 0.5%, and its atoms are displaced by up to 0.11 Å."], "notes_on_the_results": {"notes": ["Relaxed BaCu₂GeS₄: space group P3_121, 24 atoms in the primitive cell, 21.35 Å³ per atom, 4.52 g/cm³", "The crystal began in space group P3_1 with 24 atoms in the primitive cell, and ended within 0.03 Å of this higher symmetry.", "Neighbours: Ba has 8 S at 3.14 to 3.24 Å. Cu has 4 S at 2.31 to 2.38 Å [CuS₄, with angles of 96 to 131°]. Ge has 4 S (2 at 2.23 and 2 at 2.24 Å) [GeS₄ tetrahedron, angles 105 to 116°]. S1 has 1 Ge at 2.23 Å, 2 Cu at 2.32 and 2.38 Å and 2 Ba at 3.19 and 3.24 Å. S2 has 1 Ge at 2.24 Å, 2 Cu at 2.31 and 2.36 Å and 2 Ba at 3.14 and 3.18 Å. The shortest Ba–Cu distance is 3.43 Å, Cu–Ge 3.66 Å and Ba–Ge 3.98 Å.", "DFT ends in this structure both from the starting structure and from a learned potential's guess.", "Formation energy: −0.968 eV per atom, from bcc Ba (space group Im-3m), fcc Cu (space group Fm-3m), Ge (space group Fd-3m) and orthorhombic S₈ (space group Fddd).", "Magnetism: no moments survive from a start with parallel spins.", "Band gap (r²SCAN+D4): 1.51 eV, direct, at Γ."], "on_the_method": {"caveats": ["It was published in P3₁, but has P3₁21 within 0.1 Å."]}}, "run_times": {"this_calculation": ["The learned potential PET-MAD, first guess at the structure, which DFT may not use (24 atoms): 11 s on 4 vCPUs (Intel Xeon).", "r²SCAN+D4 single point, 2 runs (24 atoms, 32 k-points, spin-polarised): 12 to 14 s each on 16 vCPUs (AMD EPYC).", "r²SCAN+D4 relaxation, 3 runs (24 atoms): from 14 s (72 k-points, 2 steps) to 16 s (12 k-points, 4 steps) on 16 vCPUs, summing to 46 s.", "r²SCAN+D4 single point with band energies, 2 runs (24 atoms, 32 k-points): 8 s (bands at 9 k-points) and 45 s (bands at 53 k-points) on 16 vCPUs (AMD EPYC).", "r²SCAN+D4 single point with band energies (24 atoms, 32 k-points, bands at 4 k-points): 23 s on 4 vCPUs (AMD EPYC).", "Together these used 36 vCPU-minutes."]}}